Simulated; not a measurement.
{"formula": "Sc2TeSe", "space_group": "R-3m", "property": "Bader charges", "method": {"name": "r²SCAN, with Bader's analysis of the density", "program": "our DFT code", "known_error": "In our tests on over 100 crystals, our DFT code's and VASP's mean charges of an element differed by 0.01 e in the median, and by about 0.3 e at most, in perchlorates, where our DFT code's match a calculation with all the electrons."}, "notes": ["A Bader charge is not an oxidation state: in a salt it's usually smaller, and in an alloy it also counts how the atoms share the space.", "Our own script averages the atoms' charges, and gives any maximum of the density on a bond between two like atoms of a non-metal or metalloid to those atoms.", "Electrons between the atoms, as in an electride, count as an atom's unless the density has a maximum there.", "The values leave out spin–orbit coupling."], "caution": "The crystal's structure or ground state is in some doubt; see the notes after the results.", "values": {"mean_charges_e": {"Sc": 1.54, "Te": -1.37, "Se": -1.71}, "mean_basin_volumes_Å3": {"Sc": 12.1, "Te": 37.4, "Se": 29.8}}, "structure": {"cell": {"a": 4.001, "c": 19.777}, "sites": [["Sc", "6c", 0, 0, 0.2366], ["Te", "3a", 0, 0, 0], ["Se", "3b", 0, 0, 0.5]], "relaxed_in": "r²SCAN", "starting_structure": "a calculated one from the Alexandria database"}, "ground_state": {"method": "r²SCAN", "program": "our DFT code", "energy_above_hull_meV_per_atom": 58, "magnetic_order": "none"}, "notes_on_the_results": {"notes": ["The remaining notes are on the crystal's structure and ground state.", "The crystal lies 58 meV per atom above another structure of this formula, one built by analogy with a form of Sc₂CTe, in space group P6_3/mmc."]}, "run_times": {"this_property": ["Our DFT code, r²SCAN single point with Bader charges (4 atoms, 2,704 k-points): 32 s on 4 vCPUs (AMD EPYC)."]}}